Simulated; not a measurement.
{"series": "exchange with a surface group, as the crystal changes (reaction: GaCl₃(g) + H* → GaCl₂* + HCl(g); face: (111); cover of the other sites: H)", "what_changes": "the crystal", "about": "These values are gathered from the members' own records, and the series may have further members that aren't given here. A pair of members is compared in the methods that have both. The methods disagree on it if two put it in opposite orders, each by more than any stated margin, and it's otherwise too close to tell if one is within that margin. Signs are counted likewise. A percentage is null where the mean size is within the margin. Agreement between methods doesn't show that they're right.", "quantities": [{"quantity": "the barrier from the lowest earlier minimum on the surface to the saddle, in eV", "methods_and_checks": ["Plane-wave PAW DFT on slabs in the DFT code, with no zero-point terms. A learned potential proposed the structures, r²SCAN+rVV10 converged them, and any other method is a single point on those. This sort of step hasn't been checked against measurements. Where 17 of our saddles' energies from the gas were set against experiments, mostly for small molecules on silicon and metals, r²SCAN+rVV10 was off by 0.38 eV on average (70% of their mean size), and too low in 16. On the same structures the error was 0.30 eV (55%) in rev-vdW-DF2, 0.28 eV (51%) in RPBE. RPBE has no dispersion term, so can put a state that dispersion binds, as it does a large adsorbed molecule, far too high. The methods' agreement is therefore also counted without it. A value “on a cluster” is a hybrid's on the slab, corrected to the named method on a cluster that is cut from it, and so isn't independent of that hybrid's."], "members": [{"member": "Ge, at a surface Ge atom", "r²SCAN+rVV10": 1.17, "CCSD(T) on a cluster": 1.37, "HSE06-D3(BJ)": 1.2, "rev-vdW-DF2": 1.11, "RPBE": 1.32, "ωB97M-V": 1.4}, {"member": "Si, at a surface Si atom", "r²SCAN+rVV10": 1.3, "CCSD(T) on a cluster": 1.55, "HSE06-D3(BJ)": 1.33, "rev-vdW-DF2": 1.25, "RPBE": 1.48, "ωB97M-V": 1.58}], "agreement": {"margin": 0.03, "all methods but CCSD(T) on a cluster and RPBE": {"on_each_member's_sign": {"agree": 2, "disagree": 0}, "on_each_pair's_order": {"agree": 1, "disagree": 0}}, "all methods": {"on_each_member's_sign": {"agree": 2, "disagree": 0}, "on_each_pair's_order": {"agree": 1, "disagree": 0}}, "HSE06-D3(BJ) against r²SCAN+rVV10": {"on_each_member's_sign": {"agree": 2, "disagree": 0}, "on_each_pair's_order": {"agree": 1, "disagree": 0}, "mean_difference": 0.03, "mean_absolute_difference_as_percent_of_the_mean_size": 2.4, "mean_absolute_difference_in_changes_between_members_as_percent_of_their_mean_size": 0.0}, "rev-vdW-DF2 against r²SCAN+rVV10": {"on_each_member's_sign": {"agree": 2, "disagree": 0}, "on_each_pair's_order": {"agree": 1, "disagree": 0}, "mean_difference": -0.055, "mean_absolute_difference_as_percent_of_the_mean_size": 4.5, "mean_absolute_difference_in_changes_between_members_as_percent_of_their_mean_size": 7.7}, "ωB97M-V against r²SCAN+rVV10": {"on_each_member's_sign": {"agree": 2, "disagree": 0}, "on_each_pair's_order": {"agree": 1, "disagree": 0}, "mean_difference": 0.255, "mean_absolute_difference_as_percent_of_the_mean_size": 20.6, "mean_absolute_difference_in_changes_between_members_as_percent_of_their_mean_size": 38.5}, "CCSD(T) on a cluster against r²SCAN+rVV10": {"on_each_member's_sign": {"agree": 2, "disagree": 0}, "on_each_pair's_order": {"agree": 1, "disagree": 0}, "mean_difference": 0.225, "mean_absolute_difference_as_percent_of_the_mean_size": 18.2, "mean_absolute_difference_in_changes_between_members_as_percent_of_their_mean_size": 38.5}, "RPBE against r²SCAN+rVV10": {"on_each_member's_sign": {"agree": 2, "disagree": 0}, "on_each_pair's_order": {"agree": 1, "disagree": 0}, "mean_difference": 0.165, "mean_absolute_difference_as_percent_of_the_mean_size": 13.4, "mean_absolute_difference_in_changes_between_members_as_percent_of_their_mean_size": 23.1}}}, {"quantity": "the largest rise on the whole way from the reactants to the products, any desorption included, in eV", "methods_and_checks": ["Plane-wave PAW DFT on slabs in the DFT code, with no zero-point terms. A learned potential proposed the structures, r²SCAN+rVV10 converged them, and any other method is a single point on those. This sort of step hasn't been checked against measurements. Where 17 of our saddles' energies from the gas were set against experiments, mostly for small molecules on silicon and metals, r²SCAN+rVV10 was off by 0.38 eV on average (70% of their mean size), and too low in 16. On the same structures the error was 0.30 eV (55%) in rev-vdW-DF2, 0.28 eV (51%) in RPBE. RPBE has no dispersion term, so can put a state that dispersion binds, as it does a large adsorbed molecule, far too high. The methods' agreement is therefore also counted without it. A value “on a cluster” is a hybrid's on the slab, corrected to the named method on a cluster that is cut from it, and so isn't independent of that hybrid's."], "members": [{"member": "Ge, at a surface Ge atom", "r²SCAN+rVV10": 1.17, "CCSD(T) on a cluster": 1.37, "HSE06-D3(BJ)": 1.2, "rev-vdW-DF2": 1.11, "RPBE": 1.32, "ωB97M-V": 1.4}, {"member": "Si, at a surface Si atom", "r²SCAN+rVV10": 1.3, "CCSD(T) on a cluster": 1.55, "HSE06-D3(BJ)": 1.33, "rev-vdW-DF2": 1.25, "RPBE": 1.59, "ωB97M-V": 1.58}], "agreement": {"margin": 0.03, "all methods but CCSD(T) on a cluster and RPBE": {"on_each_member's_sign": {"agree": 2, "disagree": 0}, "on_each_pair's_order": {"agree": 1, "disagree": 0}}, "all methods": {"on_each_member's_sign": {"agree": 2, "disagree": 0}, "on_each_pair's_order": {"agree": 1, "disagree": 0}}, "HSE06-D3(BJ) against r²SCAN+rVV10": {"on_each_member's_sign": {"agree": 2, "disagree": 0}, "on_each_pair's_order": {"agree": 1, "disagree": 0}, "mean_difference": 0.03, "mean_absolute_difference_as_percent_of_the_mean_size": 2.4, "mean_absolute_difference_in_changes_between_members_as_percent_of_their_mean_size": 0.0}, "rev-vdW-DF2 against r²SCAN+rVV10": {"on_each_member's_sign": {"agree": 2, "disagree": 0}, "on_each_pair's_order": {"agree": 1, "disagree": 0}, "mean_difference": -0.055, "mean_absolute_difference_as_percent_of_the_mean_size": 4.5, "mean_absolute_difference_in_changes_between_members_as_percent_of_their_mean_size": 7.7}, "ωB97M-V against r²SCAN+rVV10": {"on_each_member's_sign": {"agree": 2, "disagree": 0}, "on_each_pair's_order": {"agree": 1, "disagree": 0}, "mean_difference": 0.255, "mean_absolute_difference_as_percent_of_the_mean_size": 20.6, "mean_absolute_difference_in_changes_between_members_as_percent_of_their_mean_size": 38.5}, "CCSD(T) on a cluster against r²SCAN+rVV10": {"on_each_member's_sign": {"agree": 2, "disagree": 0}, "on_each_pair's_order": {"agree": 1, "disagree": 0}, "mean_difference": 0.225, "mean_absolute_difference_as_percent_of_the_mean_size": 18.2, "mean_absolute_difference_in_changes_between_members_as_percent_of_their_mean_size": 38.5}, "RPBE against r²SCAN+rVV10": {"on_each_member's_sign": {"agree": 2, "disagree": 0}, "on_each_pair's_order": {"agree": 1, "disagree": 0}, "mean_difference": 0.22, "mean_absolute_difference_as_percent_of_the_mean_size": 17.8, "mean_absolute_difference_in_changes_between_members_as_percent_of_their_mean_size": 107.7}}}, {"quantity": "the saddle's energy from the gas, in eV", "methods_and_checks": ["Plane-wave PAW DFT on slabs in the DFT code, with no zero-point terms. A learned potential proposed the structures, r²SCAN+rVV10 converged them, and any other method is a single point on those. This sort of step hasn't been checked against measurements. Where 17 of our saddles' energies from the gas were set against experiments, mostly for small molecules on silicon and metals, r²SCAN+rVV10 was off by 0.38 eV on average (70% of their mean size), and too low in 16. On the same structures the error was 0.30 eV (55%) in rev-vdW-DF2, 0.28 eV (51%) in RPBE. RPBE has no dispersion term, so can put a state that dispersion binds, as it does a large adsorbed molecule, far too high. The methods' agreement is therefore also counted without it. A value “on a cluster” is a hybrid's on the slab, corrected to the named method on a cluster that is cut from it, and so isn't independent of that hybrid's."], "members": [{"member": "Ge, at a surface Ge atom", "r²SCAN+rVV10": 0.5, "CCSD(T) on a cluster": 0.75, "HSE06-D3(BJ)": 0.36, "rev-vdW-DF2": 0.48, "RPBE": 1.32, "ωB97M-V": 0.79}, {"member": "Si, at a surface Si atom", "r²SCAN+rVV10": 0.74, "CCSD(T) on a cluster": 1.01, "HSE06-D3(BJ)": 0.6, "rev-vdW-DF2": 0.71, "RPBE": 1.59, "ωB97M-V": 1.04}], "agreement": {"margin": 0.03, "all methods but CCSD(T) on a cluster and RPBE": {"on_each_member's_sign": {"agree": 2, "disagree": 0}, "on_each_pair's_order": {"agree": 1, "disagree": 0}}, "all methods": {"on_each_member's_sign": {"agree": 2, "disagree": 0}, "on_each_pair's_order": {"agree": 1, "disagree": 0}}, "HSE06-D3(BJ) against r²SCAN+rVV10": {"on_each_member's_sign": {"agree": 2, "disagree": 0}, "on_each_pair's_order": {"agree": 1, "disagree": 0}, "mean_difference": -0.14, "mean_absolute_difference_as_percent_of_the_mean_size": 22.6, "mean_absolute_difference_in_changes_between_members_as_percent_of_their_mean_size": 0.0}, "rev-vdW-DF2 against r²SCAN+rVV10": {"on_each_member's_sign": {"agree": 2, "disagree": 0}, "on_each_pair's_order": {"agree": 1, "disagree": 0}, "mean_difference": -0.025, "mean_absolute_difference_as_percent_of_the_mean_size": 4.0, "mean_absolute_difference_in_changes_between_members_as_percent_of_their_mean_size": 4.2}, "ωB97M-V against r²SCAN+rVV10": {"on_each_member's_sign": {"agree": 2, "disagree": 0}, "on_each_pair's_order": {"agree": 1, "disagree": 0}, "mean_difference": 0.295, "mean_absolute_difference_as_percent_of_the_mean_size": 47.6, "mean_absolute_difference_in_changes_between_members_as_percent_of_their_mean_size": 4.2}, "CCSD(T) on a cluster against r²SCAN+rVV10": {"on_each_member's_sign": {"agree": 2, "disagree": 0}, "on_each_pair's_order": {"agree": 1, "disagree": 0}, "mean_difference": 0.26, "mean_absolute_difference_as_percent_of_the_mean_size": 41.9, "mean_absolute_difference_in_changes_between_members_as_percent_of_their_mean_size": 8.3}, "RPBE against r²SCAN+rVV10": {"on_each_member's_sign": {"agree": 2, "disagree": 0}, "on_each_pair's_order": {"agree": 1, "disagree": 0}, "mean_difference": 0.835, "mean_absolute_difference_as_percent_of_the_mean_size": 134.7, "mean_absolute_difference_in_changes_between_members_as_percent_of_their_mean_size": 12.5}}}, {"quantity": "the adsorption energy, in eV", "methods_and_checks": ["Plane-wave PAW DFT on slabs in the DFT code, with no zero-point terms. A learned potential proposed the structures, r²SCAN+rVV10 converged them, and any other method is a single point on those. This sort of step hasn't been checked against measurements. Where 17 of our saddles' energies from the gas were set against experiments, mostly for small molecules on silicon and metals, r²SCAN+rVV10 was off by 0.38 eV on average (70% of their mean size), and too low in 16. On the same structures the error was 0.30 eV (55%) in rev-vdW-DF2, 0.28 eV (51%) in RPBE. RPBE has no dispersion term, so can put a state that dispersion binds, as it does a large adsorbed molecule, far too high. The methods' agreement is therefore also counted without it. A value “on a cluster” is a hybrid's on the slab, corrected to the named method on a cluster that is cut from it, and so isn't independent of that hybrid's."], "members": [{"member": "Ge, at a surface Ge atom", "r²SCAN+rVV10": -0.68, "CCSD(T) on a cluster": -0.62, "HSE06-D3(BJ)": -0.84, "rev-vdW-DF2": -0.63, "RPBE": 0.0, "ωB97M-V": -0.61}, {"member": "Si, at a surface Si atom", "r²SCAN+rVV10": -0.56, "CCSD(T) on a cluster": -0.55, "HSE06-D3(BJ)": -0.73, "rev-vdW-DF2": -0.54, "RPBE": 0.11, "ωB97M-V": -0.54}], "agreement": {"margin": 0.03, "all methods but CCSD(T) on a cluster and RPBE": {"on_each_member's_sign": {"agree": 2, "disagree": 0}, "on_each_pair's_order": {"agree": 1, "disagree": 0}}, "all methods": {"on_each_member's_sign": {"agree": 0, "disagree": 1, "too_close_to_tell": 1}, "on_each_pair's_order": {"agree": 1, "disagree": 0}}, "HSE06-D3(BJ) against r²SCAN+rVV10": {"on_each_member's_sign": {"agree": 2, "disagree": 0}, "on_each_pair's_order": {"agree": 1, "disagree": 0}, "mean_difference": -0.165, "mean_absolute_difference_as_percent_of_the_mean_size": 26.6, "mean_absolute_difference_in_changes_between_members_as_percent_of_their_mean_size": 8.3}, "rev-vdW-DF2 against r²SCAN+rVV10": {"on_each_member's_sign": {"agree": 2, "disagree": 0}, "on_each_pair's_order": {"agree": 1, "disagree": 0}, "mean_difference": 0.035, "mean_absolute_difference_as_percent_of_the_mean_size": 5.6, "mean_absolute_difference_in_changes_between_members_as_percent_of_their_mean_size": 25.0}, "ωB97M-V against r²SCAN+rVV10": {"on_each_member's_sign": {"agree": 2, "disagree": 0}, "on_each_pair's_order": {"agree": 1, "disagree": 0}, "mean_difference": 0.045, "mean_absolute_difference_as_percent_of_the_mean_size": 7.3, "mean_absolute_difference_in_changes_between_members_as_percent_of_their_mean_size": 41.7}, "CCSD(T) on a cluster against r²SCAN+rVV10": {"on_each_member's_sign": {"agree": 2, "disagree": 0}, "on_each_pair's_order": {"agree": 1, "disagree": 0}, "mean_difference": 0.035, "mean_absolute_difference_as_percent_of_the_mean_size": 5.6, "mean_absolute_difference_in_changes_between_members_as_percent_of_their_mean_size": 41.7}, "RPBE against r²SCAN+rVV10": {"on_each_member's_sign": {"agree": 0, "disagree": 1, "too_close_to_tell": 1}, "on_each_pair's_order": {"agree": 1, "disagree": 0}, "mean_difference": 0.675, "mean_absolute_difference_as_percent_of_the_mean_size": 108.9, "mean_absolute_difference_in_changes_between_members_as_percent_of_their_mean_size": 8.3}}}, {"quantity": "the reaction energy, in eV", "methods_and_checks": ["Plane-wave PAW DFT on slabs in the DFT code, with no zero-point terms. A learned potential proposed the structures, r²SCAN+rVV10 converged them, and any other method is a single point on those. This sort of step hasn't been checked against measurements. Where 17 of our saddles' energies from the gas were set against experiments, mostly for small molecules on silicon and metals, r²SCAN+rVV10 was off by 0.38 eV on average (70% of their mean size), and too low in 16. On the same structures the error was 0.30 eV (55%) in rev-vdW-DF2, 0.28 eV (51%) in RPBE. RPBE has no dispersion term, so can put a state that dispersion binds, as it does a large adsorbed molecule, far too high. The methods' agreement is therefore also counted without it. A value “on a cluster” is a hybrid's on the slab, corrected to the named method on a cluster that is cut from it, and so isn't independent of that hybrid's."], "members": [{"member": "Ge, at a surface Ge atom", "r²SCAN+rVV10": 0.05, "CCSD(T) on a cluster": -0.01, "HSE06-D3(BJ)": -0.17, "rev-vdW-DF2": -0.05, "RPBE": 0.29, "ωB97M-V": 0.03}, {"member": "Si, at a surface Si atom", "r²SCAN+rVV10": 0.24, "CCSD(T) on a cluster": 0.18, "HSE06-D3(BJ)": 0.0, "rev-vdW-DF2": 0.13, "RPBE": 0.49, "ωB97M-V": 0.2}], "agreement": {"margin": 0.03, "all methods but CCSD(T) on a cluster and RPBE": {"on_each_member's_sign": {"agree": 0, "disagree": 1, "too_close_to_tell": 1}, "on_each_pair's_order": {"agree": 1, "disagree": 0}}, "all methods": {"on_each_member's_sign": {"agree": 0, "disagree": 1, "too_close_to_tell": 1}, "on_each_pair's_order": {"agree": 1, "disagree": 0}}, "HSE06-D3(BJ) against r²SCAN+rVV10": {"on_each_member's_sign": {"agree": 0, "disagree": 1, "too_close_to_tell": 1}, "on_each_pair's_order": {"agree": 1, "disagree": 0}, "mean_difference": -0.23, "mean_absolute_difference_as_percent_of_the_mean_size": 158.6, "mean_absolute_difference_in_changes_between_members_as_percent_of_their_mean_size": 10.5}, "rev-vdW-DF2 against r²SCAN+rVV10": {"on_each_member's_sign": {"agree": 1, "disagree": 1}, "on_each_pair's_order": {"agree": 1, "disagree": 0}, "mean_difference": -0.105, "mean_absolute_difference_as_percent_of_the_mean_size": 72.4, "mean_absolute_difference_in_changes_between_members_as_percent_of_their_mean_size": 5.3}, "ωB97M-V against r²SCAN+rVV10": {"on_each_member's_sign": {"agree": 1, "disagree": 0, "too_close_to_tell": 1}, "on_each_pair's_order": {"agree": 1, "disagree": 0}, "mean_difference": -0.03, "mean_absolute_difference_as_percent_of_the_mean_size": 20.7, "mean_absolute_difference_in_changes_between_members_as_percent_of_their_mean_size": 10.5}, "CCSD(T) on a cluster against r²SCAN+rVV10": {"on_each_member's_sign": {"agree": 1, "disagree": 0, "too_close_to_tell": 1}, "on_each_pair's_order": {"agree": 1, "disagree": 0}, "mean_difference": -0.06, "mean_absolute_difference_as_percent_of_the_mean_size": 41.4, "mean_absolute_difference_in_changes_between_members_as_percent_of_their_mean_size": 0.0}, "RPBE against r²SCAN+rVV10": {"on_each_member's_sign": {"agree": 2, "disagree": 0}, "on_each_pair's_order": {"agree": 1, "disagree": 0}, "mean_difference": 0.245, "mean_absolute_difference_as_percent_of_the_mean_size": 169.0, "mean_absolute_difference_in_changes_between_members_as_percent_of_their_mean_size": 5.3}}}]}